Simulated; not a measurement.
{"formula": "Gd3BiO3", "space_group": "C2/m", "property": "dielectric response", "method": {"name": "r²SCAN finite displacements for the vibrations and the Born charges, by forces and Berry phases, and PBEsol perturbation theory for the electronic permittivity, at 0 K, in its magnetic order and averaged over that order's domains", "program": "dft", "known_error": "In our tests on magnetic insulators, nearly all with a U, PBEsol's electronic permittivity on its own structures was typically 17% above the measured one (17 crystals, whose mean errors ran from 5 to 40%), and in CrN, where it stood in as it does here, both permittivities were about 35% above those of one measured film."}, "notes": ["The values leave out spin–orbit coupling.", "The remaining notes are on the crystal's structure and ground state.", "r²SCAN can choose the wrong magnetic order, or give one to a crystal that really has none."], "caution": "Some of these results are doubtful; see the notes after them.", "structure": {"cell": {"a": 13.318, "b": 3.953, "c": 11.896, "beta": 118.63}, "sites": [["Gd", "4i", 0.1212, 0, 0.4404], ["Gd", "4i", 0.1292, 0, 0.9025], ["Gd", "4i", 0.347, 0, 0.7952], ["Bi", "4i", 0.3799, 0, 0.3195], ["O", "4i", 0.0626, 0, 0.1958], ["O", "4i", 0.3104, 0, 0.5912], ["O", "4i", 0.339, 0, 0.9873]], "relaxed_in": "r²SCAN", "starting_structure": "a calculated one from the Materials Project"}, "values": {"static_permittivity": null, "electronic_permittivity": null, "ionic_permittivity": null, "refractive_index": null, "principal_refractive_indices": null, "birefringence": null, "reflectance_below_the_gap": null, "electronic_polarisability_Å3_per_formula_unit": null, "static_permittivity_tensor": null, "electronic_permittivity_tensor": null, "born_charges_e": null, "infrared_active_frequencies_cm-1": null, "permittivity_that_each_adds": null, "other_optical_frequencies_cm-1": null, "highest_polar_longitudinal_frequency_cm-1": null}, "ground_state": {"method": "r²SCAN", "program": "dft", "energy_above_hull_meV_per_atom": 8, "magnetic_order": "antiferromagnetic"}, "notes_on_the_results": {"notes": ["Perturbation theory here doesn't take r²SCAN with spin, so the electronic permittivity is PBEsol's, on the same structure. HSE06 gave no electronic permittivity. The response to a field didn't converge with the k-points of our usual mesh, and no finer one was run. So PBEsol stood in for HSE06. In our tests PBEsol+U's value was 8 to 34% above HSE06's in seven magnets, and 81% in one with a narrow gap, so it doesn't compare well with another crystal's in HSE06.", "The numbers that follow are only as calculated, and are too unsure to count as results. In PBEsol the least direct gap is only 0.25 eV, under our limit of 0.3 eV, below which the response to a field may not be converged. The response to a field didn't converge with the k-points of our usual mesh, and a run on a finer one gave no result. The DFT code puts the error of ε∞ at 1.9.", "Electronic permittivity ε∞, with the ions held: 29.98 along b, and from 9.59 to 11.50 in the plane of a and c, with a mean of 17.03. Well below the gap and above the vibrations, the mean gives a refractive index of 4.126, and the birefringence is 2.378.", "Born charges in e, as means over directions, with their range over an element's sites: Gd +4.13 to +4.42, Bi −2.90, O −3.57 to −3.22.", "Static permittivity, with the ions free and the cell held: 49.8 along b, and from 24.1 to 31.1 in the plane of a and c, with a mean of 35.0. Of the 17.9 that the ions add to the mean permittivity, 3.86 comes from the vibration at 78 cm⁻¹ (kinetic energy 70% Bi and 29% Gd), 2.56 from that at 332 cm⁻¹ (93% O) and 2.12 from that at 86 cm⁻¹ (65% Bi and 33% Gd). The lowest vibration that adds 0.1 or more is at 74 cm⁻¹ (93% Gd), and adds 0.22. The polar vibrations' mean frequency, weighted by what each adds and taken over inverse squares, is 114 cm⁻¹.", "Optical vibrations at Γ, without the longitudinal shift, run from 48 to 510 cm⁻¹, and number 39. The lowest optical vibration's kinetic energy is 64% Gd and 33% Bi, and the highest one's 99% O. With the field that a long polar wave brings, the highest frequency in any direction is 525 cm⁻¹.", "A comparison in PBEsol, on the crystal relaxed again, gave no result. In PBEsol the least direct gap is only 0.20 eV, under our limit of 0.3 eV, below which the response to a field may not be converged. That relaxation, and any run in PBEsol with phonons or Berry phases, count in this record's times, but not in its values.", "The remaining notes are on the crystal's structure and ground state.", "The ground state's band edges weren't searched for again with spin–orbit coupling, so its gap with that may be too wide.", "At its size, the gap in r²SCAN is typically 20 to 40% too narrow, by our tests, and can be under half the real one."]}, "run_times": {"this_property": ["r²SCAN finite-difference Γ-point phonons with their ground state (28 atoms, 90 k-points, spin-polarised): 2.2 h on 16 vCPUs (AMD EPYC).", "r²SCAN single point with Berry-phase polarisation, 43 runs (28 atoms, 120 k-points, spin-polarised): 7.5 to 16 min each on 16 vCPUs (AMD EPYC), summing to 8.1 h.", "HSE06 single point (28 atoms, 18 k-points, spin-polarised): 61 min on 16 vCPUs (Intel Xeon).", "HSE06 DFPT permittivity and Born charges with their ground state (28 atoms, 18 k-points, spin-polarised): 70 min on 32 vCPUs (AMD EPYC).", "PBEsol single point, 4 runs (28 atoms, spin-polarised): from 22 s (18 k-points) to 2.3 min (96 k-points) on 16 vCPUs (AMD EPYC), summing to 5.4 min.", "PBEsol single point with band energies, 4 runs (28 atoms, 90 k-points, spin-polarised): from 95 s (bands at 45 k-points) to 4.0 min (bands at 23 k-points) on 16 vCPUs (AMD EPYC), summing to 13 min.", "PBEsol DFPT permittivity and Born charges with their ground state, 2 runs (28 atoms, spin-polarised): 25 min (90 k-points, 384-point k-mesh for the field's response in a reduced basis) and 4.1 h (315 k-points) on 32 vCPUs (Intel Xeon).", "PBEsol relaxation (28 atoms, 40 k-points, spin-polarised, 7 steps): 4.5 min on 16 vCPUs (AMD EPYC).", "Together these used 368 vCPU-hours."]}}